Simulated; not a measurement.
{"film": "amorphous In–Ga–Zn oxide (In:Ga:Zn = 4:1:1)", "defect": "one added H", "method": "Plane-wave PAW DFT in VASP 6.6.1, with the potentials In_d, Ga_d_GW, Zn, O and H, at 450 eV, in a periodic amorphous cell of about 72 metal atoms, made self-consistent at the one k-point (¼, ¼, ¼). Each run begins with a rough one in PBEsol, which in a charged cell gives a BRMIX warning, as it starts from neutral atoms. Every run is a single point at a structure that r²SCAN relaxed in our DFT code, in a cell that a learned potential had quenched. A defect's structure is a minimum from a search about one site. It needn't be the lowest there, nor its charge the stable one. The cell has one defect for about 100 O, and a uniform background cancels any charge. Its O are matched to the perfect film's by the least movement, which also names any vacant site, and a distance from the defect is from the nearest of that site and its H. r²SCAN and LAK are meta-GGAs, and HSE06 is a screened hybrid. A shift is a core electron's binding energy, as XPS sees it, less its element's mean in the perfect cell. An initial-state shift has no hole, and is that of the depth of r²SCAN's 1s level, for the metals too. A shift with the hole comes from the cost in total energy of taking an electron from one atom's O 1s, In 3d, Ga 2p or Zn 2p shell and out of the cell, while the valence electrons relax, without spin, and the atoms and the other core electrons are held. That cost less the 1s level's depth is set against its mean over eight O, or two atoms of that metal, drawn at random from the perfect cell, and the difference is added to the initial-state shift. A defect's cell is aligned with the perfect one on the levels of the half of the atoms that lie furthest from the defect. The atoms described are any hydroxyl's O, the nearest metal to any H on metal and, where electrons are trapped, the nearby metal or pair of metals whose spheres gain most s electrons in r²SCAN. Beside an H, those must also match the metals that hold the electrons in our DFT code. If that leaves no O or no metal, the most changed one is added, which is that within 4 Å whose 1s level the defect moves most, up or down. In, Ga and Zn count as bonded to O within 2.65, 2.35 and 2.5 Å, and to H within 2.45, 2.2 and 2.25, and H to O within 1.3.", "film's_making": "The film is modelled by 7 cubic, periodic and stoichiometric cells of 174 atoms, with no surface and no hydrogen of their own. A learned potential cooled each from a melt, at 10 K/ps from 1,900 to 700 K, at no pressure. 1 more of this film's cells was dropped for beginning to crystallise. r²SCAN relaxed the cells to zero pressure, though a cube keeps a shear stress of about 1 GPa, and aged them: it put a vacancy (neutral, and +2) or a proton at each O, or a hydride beside each metal atom, relaxed, undid that and relaxed again, and kept any form that was over 0.04 eV lower with no O–O or metal–metal bond. A wider search can still find lower ones. A sputtered or ALD film isn't made so, and its structure may differ.", "known_errors": "An initial-state shift can have the wrong sign beside a defect: in our first 450 or so defects, r²SCAN's hole added 0.4 to 1.0 eV at a hydroxyl, and took 0.3 to 1.0 eV from a metal with trapped electrons, 0.2 ± 0.1 from a hydride's metal and 0.1 ± 0.2 from an O beside a vacancy. Beside a charged defect that was alone, with no free carriers, the shifts would be roughly 0.2 eV higher for each positive charge and lower for each negative one, which can be 100% of them, and that isn't added. The few drawn atoms leave the zero of the shifts with a hole unsure by about 0.04 eV, or 8% of a shift of 0.5 eV. In five defects' cells, a cutoff of 600 eV or four k-points moved r²SCAN's shifts by at most 0.01 eV, or 2% of their mean size. Between gases, such shifts were within about 5% of those of PySCF with all electrons, though each metal had only two or three gases. No larger cell was tried, and no second code has repeated a film.", "lab_check": "Against hydroxyls' measured O 1s shifts in eight crystalline hydroxides and oxyhydroxides, r²SCAN's were 14% (0.16 eV) off on average, mostly too small, which passes our bar of 25%. LAK's and HSE06's were 12% off. In amorphous InGaZnO₄, ZnGa₂O₄ and ZnAl₂O₄, seven separations of O 1s from a metal's line, less the same in that metal's own oxide, were 92% (0.23 eV) off in r²SCAN, which misses that bar, though the sources themselves scatter by 0.1 to 0.3 eV. The shifts of metal–metal bonds in GaSe and InSe had the right sign and were 33% too small, but are too few for a test. No shift at a vacancy or a hydride was checked.", "series": "XPS shifts: added H atoms in amorphous In–Ga–Zn oxide (In:Ga:Zn = 4:1:1)", "cell": {"name": "cell 2, site 171", "atoms_with_no_defect": "In48 Ga12 Zn12 O102", "side_Å": 13.23, "film's_density_g/cm³": 6.37}, "charge": "−1", "hydrogen_is": "a hydroxyl", "atoms_within_4_Å_of_the_defect_or_described_below,_by_their_numbers_in_this_cell,_xyz_in_Å": "H 174: 0.00 0.00 0.00; O 133: -0.69 -0.11 0.75; O 129: 1.06 0.62 -0.84; In 19: -0.97 2.01 0.95; Zn 60: 0.20 -0.34 2.57; In 17: 0.12 0.75 -2.68; O 93: -1.82 0.16 -2.17; In 9: 2.36 -1.09 -1.14; O 164: 0.46 1.58 2.50; In 29: -2.74 -0.72 1.15; Zn 65: 2.30 2.02 -0.10; Ga 58: -1.94 -1.64 -1.99; O 94: -2.36 -2.24 -0.28; O 171: -1.72 2.71 -1.02; O 161: 0.75 3.28 -0.05; In 28: 0.63 -3.32 -0.23; O 117: -2.87 1.33 1.79; O 105: -1.51 -1.24 3.11; O 110: 3.69 0.39 -0.44; O 141: 1.96 -0.35 -3.29; O 112: -0.49 -2.34 -3.05; O 170: 1.19 -1.84 3.21", "about_this_form": ["Its H is bonded as at charge +1, and metals nearby trap the two further electrons. Except in Ga-rich films with no In, such forms nearly always lie over their site's form at +1 in HSE06, even with the Fermi level at the conduction edge.", "The film doesn't go back once this defect is undone, so its changes include a lasting rearrangement."], "atoms": [{"line": "O 1s of atom 133", "is": "a hydroxyl's O", "neighbours_(and_how_many_O_each_metal_has)": "Zn at 2.04 Å (4 O), In at 2.15 Å (6 O), In at 2.18 Å (6 O); H at 1.023 Å", "from_the_defect_Å": 1.02, "in_the_perfect_film": "In at 2.09 Å (6 O), In at 2.12 Å (5 O), Zn at 2.15 Å (4 O), In at 2.40 Å (5 O)", "moved_from_there_Å": 2.67, "initial-state_shift_in_r²SCAN_eV": 0.19, "of_which_the_change_from_the_perfect_film_eV": -0.04, "shift_with_the_hole_eV": {"r²SCAN": 0.59, "LAK": 0.64, "HSE06": 0.57}}, {"line": "In 3d of atom 28", "is": "a metal with a share of the trapped electrons", "neighbours": "O at 2.16, 2.23, 2.37 and 2.38 Å; nearest metal In at 2.97 Å", "from_the_defect_Å": 3.39, "in_the_perfect_film": "O at 2.09, 2.17, 2.19, 2.19, 2.21 and 2.44 Å; nearest metal Ga at 3.02 Å", "moved_from_there_Å": 0.75, "s_electrons_gained_in_r²SCAN": 0.17, "initial-state_shift_in_r²SCAN_eV": 0.36, "of_which_the_change_from_the_perfect_film_eV": 0.32, "shift_with_the_hole_eV": {"r²SCAN": -0.27, "LAK": -0.27, "HSE06": -0.31}}, {"line": "In 3d of atom 9", "is": "a metal with a share of the trapped electrons", "neighbours": "O at 2.11, 2.15, 2.17 and 2.31 Å; nearest metal In at 2.97 Å", "from_the_defect_Å": 2.84, "in_the_perfect_film": "O at 2.04, 2.12, 2.16, 2.18 and 2.33 Å; nearest metal Zn at 3.13 Å", "moved_from_there_Å": 0.19, "s_electrons_gained_in_r²SCAN": 0.07, "initial-state_shift_in_r²SCAN_eV": 0.12, "of_which_the_change_from_the_perfect_film_eV": 0.02, "shift_with_the_hole_eV": {"r²SCAN": -0.38, "LAK": -0.44, "HSE06": -0.42}}], "other_atoms_within_4_Å": {"columns": "the atom (and its neighbours), its distance from the defect in Å, its initial-state shift in r²SCAN, and the change in that from the perfect film, in eV", "rows": ["O 129 (In2Zn, was In3Zn) 1.48 -0.32 -0.04", "In 19 (6 O) 2.43 -0.20 -0.14", "Zn 60 (4 O) 2.60 -0.16 -0.13", "In 17 (5 O) 2.79 -0.22 -0.01", "O 93 (In2Ga) 2.84 -0.23 0.02", "O 164 (InGaZn) 2.99 -0.46 -0.49", "In 29 (6 O, was 5 O) 3.06 -0.24 -0.08", "Zn 65 (4 O) 3.06 0.23 0.06", "Ga 58 (4 O) 3.23 -0.03 0.08", "O 94 (In2Ga) 3.26 -0.21 -0.27", "O 171 (In3Ga) 3.37 -0.28 0.02", "O 161 (In2GaZn) 3.37 -0.05 -0.03", "O 117 (In4, was In3) 3.63 -0.41 0.07", "O 105 (In3Zn) 3.67 -0.16 -0.27", "O 110 (In3Zn) 3.74 -0.37 -0.18", "O 141 (In4) 3.85 0.11 0.03", "O 112 (In2Ga, was In3Ga) 3.87 -0.07 -0.37", "O 170 (In2Zn) 3.89 -0.14 0.25"]}, "initial-state_shifts_in_r²SCAN_of_the_cell's_101_O_other_than_a_hydroxyl's": {"mean_change_from_the_perfect_film_of_the_12_within_4_Å_eV": -0.1, "greatest_eV": {"here": 0.76, "at_the_same_sites_in_the_perfect_film": 0.87}, "number_over_+0.8_eV": {"here": 0, "at_the_same_sites_in_the_perfect_film": 1}}, "rough_addition_to_the_shifts_beside_the_defect_if_it_were_alone,_with_no_background_or_free_carriers,_as_a_point_charge_in_the_film's_calculated_static_permittivity_eV": -0.18, "mean_seconds_for_one_hole_on_16_vCPUs,_with_the_last_two_starting_from_r²SCAN's_orbitals": {"the start in PBEsol": 351, "r²SCAN": 456, "LAK": 583, "HSE06": 2863}, "run_times": ["r²SCAN ground state, with core levels and field gradients, in VASP, 2 runs (174 to 175 atoms): 674 to 924 s each on 16 vCPUs (AMD EPYC, Intel Xeon).", "single points with a core hole in r²SCAN, then LAK, then HSE06, in VASP, 3 runs (175 atoms): 3,524 to 5,260 s each on 16 vCPUs (AMD EPYC, Intel Xeon).", "LAK ground state, with core levels and field gradients, in VASP (175 atoms): 1,047 s on 16 vCPUs (AMD EPYC).", "HSE06 ground state, with core levels and field gradients, in VASP (175 atoms): 3,116 s on 16 vCPUs (Intel Xeon)."]}